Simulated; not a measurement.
{"material": "amorphous Zn₀.₉Y₀.₁O₁.₀₅ on InAlAs₂", "family": "amorphous insulators on silicon, germanium and other cubic channels", "design": {"channel": "InAlAs2", "host": "Zn", "guest": "Y", "share": 0.1, "nitrogen": 0}, "what": "one periodic stack of amorphous Zn₀.₉Y₀.₁O₁.₀₅ and InAlAs₂(001), with two interfaces", "formula": "Al24In24Y10Zn85As40O112", "method": "A stack is periodic, with two abrupt interfaces on InAlAs₂(001), and has no native oxide, interlayer, hydrogen or fixed charge. Both of the channel's faces end in Al and In. The insulator has just enough extra anions to take the electrons of the faces' cut bonds. The channel is an unstrained, ordered cell of eight atoms, and not a random alloy. The insulator was melted and quenched between the faces by the learned potential PET-MAD, with every mass set to 25 u, under restraints that keep the channel whole, its back bonds free of anions, the anions apart and the film unpolarised. Then r²SCAN relaxed it for up to about eight steps at one k-point, with the channel's inner planes held, and lined up the two sides by the potentials at their atoms. The insulator's edges are medians over 6 cells of the glass alone, which PET-MAD quenched and r²SCAN relaxed. They are from PBE0 with 1/ε∞ of exact exchange, in one snapshot of PET-MAD's zero-point and 300 K vibrations. The channel's edges are HSE06's at r²SCAN's lattice, with the valence edge raised as spin–orbit coupling raises r²SCAN's. The code is our DFT code, but for the channel's lattice and spin–orbit shift and the glass's ε∞, which are VASP's.", "check_against_measurements": {"summary": "This method failed its check, against internal photoemission from one group on 12 channels and photoemission from seven groups on silicon. Between channels, a change in the insulator's conduction edge over the channel's valence edge was 0.68 eV off (root mean square), where 0.5 was allowed and predicting no change gives 0.70. A change of insulator was 0.69 eV off for electrons, against 0.64, and 0.87 for holes, against 0.92. Without silica, both were about twice as far off as predicting no change. Against internal photoemission, the conduction edges of insulators other than silica lay 0.5 eV too low on silicon, on average, and 0.5 eV too high on germanium. Barriers for holes were 0.7 eV too high on average, and Al₂O₃'s and HfO₂'s on silicon 0.9 to 2.3 eV too high. Nine of the alloy channels weren't compared, SiGe among them. The channel's gap, which the barrier for electrons subtracts, is unchecked, as are the density, the permittivity and the bonds.", "properties": {}}, "caveats": ["The potential feels no long-range field, and it sets where the ions near the interface end up, and so the interface's dipole. Melting eight pairs again in r²SCAN moved their mean barriers by up to 0.7 eV, and the standard errors leave that out.", "A stack has a gap if r²SCAN gives it over 0.3 eV at its one k-point. The others are averaged in, and the mean is unsound if they are the majority.", "By our own rule, a cell is partly crystallised if its cations' strongest Bragg peak is over half a perfect crystal's. Glassy ones have 0.15 to 0.4 of it, and some lie between.", "The hybrid's gaps of these glasses can miss those of real films by about 2 eV either way. Silica's is 9.9 eV against a measured 8.9 (Afanas'ev and Stesmans, 2000)."], "this_stack": {"electron_barrier_ev": -0.77, "hole_barrier_ev": 2.623, "r2scan_gap_at_one_k_point_ev": 0.659}, "mean_of_all_stacks": {"electron_barrier_ev": -0.605, "hole_barrier_ev": 2.457, "percent_with_a_gap": 90.0}, "partly_crystallised": false, "strongest_bragg_peak_of_the_cations": 0.257, "mean_atom_of_the_channel_faces": {"bonds_to_insulator_anions": 2.188, "bonds_to_insulator_cations": 0.438, "bonds_along_the_face": 0.0, "share_with_under_four_bonds": 0.0}, "largest_force_left_ev_angstrom": 0.111, "quench_ps": 15.9, "structure_from_learned_potential": {"lattice_angstrom": [[11.771, 0.0, 0.0], [0.0, 11.771, 0.0], [0.0, 0.0, 36.185]], "sites_fractional": [["Al", 0.9763, 0.9777, 0.4281], ["In", 0.2464, 0.2799, 0.4004], ["Al", 0.9884, 0.4821, 0.4231], ["In", 0.2581, 0.7755, 0.3968], ["Al", 0.4638, 0.0077, 0.4046], ["In", 0.7659, 0.2803, 0.3972], ["Al", 0.4842, 0.4898, 0.4255], ["In", 0.7643, 0.7842, 0.3934], ["As", 0.0996, 0.3965, 0.3655], ["As", 0.3741, 0.1385, 0.3617], ["As", 0.0955, 0.8895, 0.3682], ["As", 0.3951, 0.623, 0.3687], ["As", 0.6036, 0.3926, 0.3677], ["As", 0.8992, 0.1259, 0.3697], ["As", 0.6037, 0.8971, 0.3634], ["As", 0.8959, 0.6286, 0.3669], ["Al", 0.0022, 0.2525, 0.3262], ["In", 0.2433, 0.9984, 0.3253], ["Al", 0.0016, 0.7524, 0.3253], ["In", 0.2539, 0.5063, 0.3263], ["Al", 0.5039, 0.2561, 0.3252], ["In", 0.7584, 0.0124, 0.3257], ["Al", 0.5005, 0.7514, 0.326], ["In", 0.7532, 0.5071, 0.3264], ["As", 0.1142, 0.125, 0.2846], ["As", 0.3858, 0.375, 0.2846], ["As", 0.1142, 0.625, 0.2846], ["As", 0.3858, 0.875, 0.2846], ["As", 0.6142, 0.125, 0.2846], ["As", 0.8858, 0.375, 0.2846], ["As", 0.6142, 0.625, 0.2846], ["As", 0.8858, 0.875, 0.2846], ["Al", 0.0, 0.0, 0.244], ["In", 0.25, 0.25, 0.244], ["Al", 0.0, 0.5, 0.244], ["In", 0.25, 0.75, 0.244], ["Al", 0.5, 0.0, 0.244], ["In", 0.75, 0.25, 0.244], ["Al", 0.5, 0.5, 0.244], ["In", 0.75, 0.75, 0.244], ["As", 0.1142, 0.375, 0.2033], ["As", 0.3858, 0.125, 0.2033], ["As", 0.1142, 0.875, 0.2033], ["As", 0.3858, 0.625, 0.2033], ["As", 0.6142, 0.375, 0.2033], ["As", 0.8858, 0.125, 0.2033], ["As", 0.6142, 0.875, 0.2033], ["As", 0.8858, 0.625, 0.2033], ["Al", 0.0, 0.25, 0.1626], ["In", 0.25, 0.0, 0.1626], ["Al", 0.0, 0.75, 0.1626], ["In", 0.25, 0.5, 0.1626], ["Al", 0.5, 0.25, 0.1626], ["In", 0.75, 0.0, 0.1626], ["Al", 0.5, 0.75, 0.1626], ["In", 0.75, 0.5, 0.1626], ["As", 0.1142, 0.125, 0.122], ["As", 0.3858, 0.375, 0.122], ["As", 0.1142, 0.625, 0.122], ["As", 0.3858, 0.875, 0.122], ["As", 0.6142, 0.125, 0.122], ["As", 0.8858, 0.375, 0.122], ["As", 0.6142, 0.625, 0.122], ["As", 0.8858, 0.875, 0.122], ["Al", 0.0023, 0.9956, 0.0817], ["In", 0.2574, 0.2475, 0.0793], ["Al", 0.0027, 0.4989, 0.0798], ["In", 0.2577, 0.7448, 0.0801], ["Al", 0.5013, 0.9968, 0.082], ["In", 0.7511, 0.2521, 0.0799], ["Al", 0.5035, 0.4972, 0.0806], ["In", 0.7571, 0.7472, 0.0787], ["As", 0.1224, 0.3772, 0.0396], ["As", 0.4067, 0.126, 0.039], ["As", 0.1211, 0.8727, 0.0414], ["As", 0.3997, 0.6229, 0.0378], ["As", 0.6188, 0.3811, 0.0375], ["As", 0.8906, 0.1213, 0.0414], ["As", 0.6104, 0.8734, 0.0406], ["As", 0.8997, 0.6259, 0.0357], ["Al", 0.0233, 0.2314, 0.0016], ["In", 0.247, 0.0163, 0.005], ["Al", 0.0476, 0.7306, 0.9958], ["In", 0.2547, 0.5081, 0.9981], ["Al", 0.5342, 0.2373, 0.9943], ["In", 0.7237, 0.0272, 0.0046], ["Al", 0.53, 0.7324, 0.9955], ["In", 0.7439, 0.5209, 0.9964], ["Zn", 0.1612, 0.0106, 0.7181], ["Zn", 0.4867, 0.163, 0.7816], ["Y", 0.7037, 0.8029, 0.4886], ["O", 0.9195, 0.0215, 0.5427], ["O", 0.1857, 0.7721, 0.6581], ["O", 0.7437, 0.9551, 0.6903], ["O", 0.0566, 0.2328, 0.5142], ["Zn", 0.284, 0.5856, 0.4697], ["O", 0.2092, 0.36, 0.7201], ["O", 0.0098, 0.928, 0.7953], ["Zn", 0.4119, 0.3523, 0.5325], ["O", 0.6655, 0.7645, 0.6513], ["O", 0.2872, 0.4769, 0.939], ["Zn", 0.5138, 0.0672, 0.5883], ["Zn", 0.9443, 0.8782, 0.7513], ["Zn", 0.1557, 0.1748, 0.6409], ["O", 0.9495, 0.8593, 0.8796], ["Zn", 0.9227, 0.4325, 0.7747], ["O", 0.7923, 0.5513, 0.5822], ["O", 0.955, 0.0948, 0.4593], ["Zn", 0.7613, 0.9425, 0.613], ["Zn", 0.9123, 0.0325, 0.8823], ["Zn", 0.3612, 0.2801, 0.6017], ["O", 0.2262, 0.0555, 0.6704], ["O", 0.1475, 0.6461, 0.7324], ["Zn", 0.7122, 0.4546, 0.6216], ["O", 0.1654, 0.9578, 0.5246], ["O", 0.1227, 0.2366, 0.8256], ["Zn", 0.4157, 0.2361, 0.452], ["O", 0.2073, 0.4742, 0.4959], ["Zn", 0.4614, 0.5083, 0.5916], ["O", 0.7776, 0.4478, 0.9439], ["Zn", 0.1684, 0.3176, 0.4803], ["O", 0.8241, 0.0784, 0.7545], ["Y", 0.6633, 0.6915, 0.5904], ["O", 0.6753, 0.9468, 0.8141], ["Zn", 0.9966, 0.3336, 0.8411], ["Zn", 0.7329, 0.5392, 0.4368], ["O", 0.8403, 0.9065, 0.4312], ["O", 0.8977, 0.2839, 0.7973], ["Zn", 0.142, 0.8155, 0.5563], ["O", 0.5456, 0.8219, 0.7247], ["O", 0.6346, 0.306, 0.8951], ["Zn", 0.8406, 0.9138, 0.8179], ["O", 0.6192, 0.2041, 0.8136], ["Y", 0.0011, 0.1249, 0.7925], ["Zn", 0.2686, 0.0271, 0.5698], ["Zn", 0.7668, 0.0576, 0.5408], ["O", 0.3661, 0.5508, 0.689], ["Zn", 0.0581, 0.7705, 0.9095], ["Zn", 0.8883, 0.5731, 0.8345], ["Y", 0.5307, 0.0584, 0.5006], ["O", 0.4257, 0.5208, 0.5368], ["O", 0.4733, 0.7882, 0.955], ["Zn", 0.9199, 0.3188, 0.6328], ["Zn", 0.8995, 0.8507, 0.5481], ["O", 0.2698, 0.4799, 0.7822], ["O", 0.3853, 0.8905, 0.4181], ["O", 0.5041, 0.3448, 0.5819], ["O", 0.8729, 0.0697, 0.8337], ["O", 0.4214, 0.9976, 0.5461], ["Y", 0.5425, 0.6444, 0.6827], ["Zn", 0.268, 0.2573, 0.848], ["O", 0.6864, 0.3291, 0.7421], ["O", 0.3845, 0.382, 0.4265], ["O", 0.2689, 0.9125, 0.7435], ["Zn", 0.2539, 0.5268, 0.5475], ["O", 0.7578, 0.3292, 0.5248], ["Zn", 0.0384, 0.7898, 0.633], ["O", 0.3962, 0.3196, 0.8765], ["O", 0.0184, 0.4894, 0.8186], ["Y", 0.792, 0.2457, 0.9295], ["Zn", 0.9392, 0.565, 0.6594], ["O", 0.9632, 0.4049, 0.7241], ["O", 0.9274, 0.4799, 0.5148], ["O", 0.5785, 0.5499, 0.6284], ["Zn", 0.417, 0.9285, 0.7232], ["O", 0.2497, 0.3193, 0.64], ["O", 0.7627, 0.9407, 0.9573], ["Zn", 0.5442, 0.3203, 0.846], ["Zn", 0.1003, 0.4981, 0.7142], ["Zn", 0.9202, 0.9415, 0.9503], ["Zn", 0.1799, 0.6006, 0.9246], ["O", 0.5034, 0.0923, 0.4417], ["O", 0.2245, 0.7562, 0.9049], ["Y", 0.6778, 0.9563, 0.7493], ["Zn", 0.994, 0.035, 0.5924], ["O", 0.66, 0.6526, 0.5242], ["Zn", 0.9693, 0.7515, 0.4612], ["Zn", 0.2685, 0.3218, 0.7684], ["O", 0.5512, 0.4637, 0.8159], ["O", 0.2609, 0.7437, 0.4577], ["O", 0.298, 0.5655, 0.6055], ["O", 0.1714, 0.7299, 0.8181], ["O", 0.027, 0.6013, 0.9022], ["O", 0.6283, 0.125, 0.5524], ["Zn", 0.5371, 0.7074, 0.764], ["O", 0.8445, 0.4289, 0.4285], ["O", 0.7942, 0.5292, 0.7884], ["O", 0.4238, 0.8315, 0.8601], ["Zn", 0.0632, 0.5641, 0.502], ["Zn", 0.1938, 0.8651, 0.4832], ["Zn", 0.6493, 0.2871, 0.5636], ["O", 0.7454, 0.2222, 0.4532], ["O", 0.9359, 0.7227, 0.6686], ["Zn", 0.9017, 0.5038, 0.9097], ["O", 0.9241, 0.342, 0.8894], ["Zn", 0.0335, 0.8039, 0.8312], ["O", 0.7664, 0.3017, 0.6047], ["O", 0.253, 0.2075, 0.4533], ["O", 0.4947, 0.2546, 0.4997], ["Y", 0.9078, 0.3018, 0.4819], ["Zn", 0.0457, 0.2908, 0.9208], ["O", 0.2631, 0.3523, 0.561], ["Zn", 0.8062, 0.3596, 0.7049], ["Zn", 0.3905, 0.4897, 0.8922], ["Zn", 0.8755, 0.41, 0.5624], ["O", 0.8745, 0.0469, 0.6292], ["Zn", 0.4651, 0.8415, 0.5437], ["O", 0.9828, 0.0751, 0.9267], ["Y", 0.8954, 0.078, 0.694], ["O", 0.3575, 0.2328, 0.7996], ["Zn", 0.1543, 0.4332, 0.6167], ["Zn", 0.5933, 0.9204, 0.665], ["O", 0.3058, 0.5624, 0.8532], ["O", 0.0193, 0.6045, 0.4496], ["O", 0.7034, 0.6937, 0.4409], ["Zn", 0.5966, 0.2204, 0.7088], ["Zn", 0.5387, 0.5682, 0.5009], ["Zn", 0.7039, 0.0967, 0.8435], ["Zn", 0.3261, 0.7216, 0.5937], ["O", 0.6599, 0.1764, 0.9762], ["Zn", 0.0704, 0.2749, 0.7105], ["O", 0.5376, 0.0799, 0.7401], ["O", 0.8737, 0.7441, 0.8224], ["O", 0.3729, 0.1186, 0.6086], ["Zn", 0.5231, 0.1917, 0.914], ["O", 0.1559, 0.6641, 0.5372], ["Zn", 0.3147, 0.3094, 0.9309], ["Zn", 0.3039, 0.5786, 0.7392], ["O", 0.9507, 0.2881, 0.9644], ["Zn", 0.575, 0.8401, 0.8417], ["O", 0.6238, 0.7082, 0.8099], ["O", 0.8803, 0.7472, 0.5077], ["O", 0.7786, 0.5831, 0.8749], ["O", 0.6269, 0.036, 0.6254], ["Zn", 0.7972, 0.7962, 0.6867], ["O", 0.5169, 0.8494, 0.4935], ["O", 0.2636, 0.8691, 0.5929], ["O", 0.0191, 0.9152, 0.7059], ["Zn", 0.1179, 0.2661, 0.5617], ["O", 0.4843, 0.7363, 0.581], ["O", 0.4489, 0.2695, 0.9569], ["Zn", 0.2449, 0.6147, 0.6579], ["Zn", 0.6289, 0.5843, 0.8455], ["Zn", 0.6469, 0.4672, 0.7691], ["O", 0.2586, 0.9865, 0.9485], ["O", 0.833, 0.4477, 0.6594], ["O", 0.1454, 0.6338, 0.9792], ["Zn", 0.6595, 0.9675, 0.9164], ["O", 0.4439, 0.6081, 0.4559], ["Zn", 0.2506, 0.7861, 0.775], ["O", 0.7056, 0.9917, 0.4942], ["O", 0.7526, 0.2087, 0.6842], ["Zn", 0.2985, 0.7296, 0.8563], ["Zn", 0.7553, 0.2222, 0.7782], ["Zn", 0.6535, 0.4638, 0.9102], ["O", 0.751, 0.0936, 0.8949], ["Zn", 0.7301, 0.164, 0.6332], ["O", 0.0164, 0.3718, 0.5915], ["Zn", 0.7873, 0.062, 0.4548], ["Zn", 0.5876, 0.7041, 0.9234], ["O", 0.0579, 0.1304, 0.7346], ["O", 0.0999, 0.5268, 0.6586], ["O", 0.4535, 0.2511, 0.6849], ["Zn", 0.3906, 0.1144, 0.664], ["O", 0.4303, 0.9468, 0.6691], ["O", 0.54, 0.5679, 0.8944], ["Zn", 0.1446, 0.0921, 0.9355], ["Zn", 0.4039, 0.5363, 0.8091], ["Zn", 0.0879, 0.7656, 0.7038], ["Zn", 0.4317, 0.7787, 0.4545], ["O", 0.6329, 0.6444, 0.975], ["O", 0.0442, 0.3689, 0.4487], ["O", 0.1338, 0.1195, 0.5894], ["O", 0.6026, 0.5816, 0.7327], ["O", 0.7445, 0.8518, 0.5703], ["Zn", 0.7697, 0.6897, 0.7808], ["Y", 0.3799, 0.8925, 0.9164], ["Zn", 0.6439, 0.3174, 0.4839], ["O", 0.1351, 0.1462, 0.9887], ["O", 0.0114, 0.8583, 0.588], ["O", 0.0566, 0.8853, 0.4557], ["Zn", 0.8126, 0.7562, 0.8767], ["Zn", 0.8154, 0.5936, 0.5263], ["O", 0.0068, 0.2198, 0.6638], ["Zn", 0.1672, 0.5558, 0.8183], ["O", 0.1892, 0.2336, 0.9086], ["O", 0.6648, 0.8132, 0.8909], ["O", 0.0, 0.8084, 0.9588], ["Zn", 0.2772, 0.9123, 0.6462], ["O", 0.3811, 0.6786, 0.7754], ["Zn", 0.0437, 0.0652, 0.5062], ["O", 0.5087, 0.0324, 0.9108], ["O", 0.6007, 0.4598, 0.4587], ["O", 0.8042, 0.799, 0.7433], ["Zn", 0.3388, 0.3695, 0.684]]}, "structure_after_r2scan": {"lattice_angstrom": [[11.771, 0.0, 0.0], [0.0, 11.771, 0.0], [0.0, 0.0, 36.185]], "sites_fractional": [["Al", 0.9771, 0.948, 0.4293], ["In", 0.2499, 0.2663, 0.4034], ["Al", 0.0013, 0.4501, 0.4245], ["In", 0.2603, 0.7635, 0.3982], ["Al", 0.4685, 0.9874, 0.406], ["In", 0.7685, 0.2705, 0.3958], ["Al", 0.4986, 0.4648, 0.4287], ["In", 0.7624, 0.7683, 0.3953], ["As", 0.1084, 0.3865, 0.3664], ["As", 0.3796, 0.1283, 0.3643], ["As", 0.0997, 0.8833, 0.3706], ["As", 0.3975, 0.6168, 0.3694], ["As", 0.6048, 0.387, 0.3691], ["As", 0.9034, 0.1237, 0.368], ["As", 0.6048, 0.8834, 0.3644], ["As", 0.8993, 0.6216, 0.3679], ["Al", 0.0013, 0.2516, 0.3255], ["In", 0.2431, 0.9977, 0.3261], ["Al", 0.9999, 0.7509, 0.3261], ["In", 0.2543, 0.5061, 0.3265], ["Al", 0.5005, 0.2518, 0.3258], ["In", 0.7565, 0.0091, 0.3268], ["Al", 0.4966, 0.7471, 0.3257], ["In", 0.7531, 0.5064, 0.3268], ["As", 0.1142, 0.125, 0.2846], ["As", 0.3858, 0.375, 0.2846], ["As", 0.1142, 0.625, 0.2846], ["As", 0.3858, 0.875, 0.2846], ["As", 0.6142, 0.125, 0.2846], ["As", 0.8858, 0.375, 0.2846], ["As", 0.6142, 0.625, 0.2846], ["As", 0.8858, 0.875, 0.2846], ["Al", 0.0, 0.0, 0.244], ["In", 0.25, 0.25, 0.244], ["Al", 0.0, 0.5, 0.244], ["In", 0.25, 0.75, 0.244], ["Al", 0.5, 0.0, 0.244], ["In", 0.75, 0.25, 0.244], ["Al", 0.5, 0.5, 0.244], ["In", 0.75, 0.75, 0.244], ["As", 0.1142, 0.375, 0.2033], ["As", 0.3858, 0.125, 0.2033], ["As", 0.1142, 0.875, 0.2033], ["As", 0.3858, 0.625, 0.2033], ["As", 0.6142, 0.375, 0.2033], ["As", 0.8858, 0.125, 0.2033], ["As", 0.6142, 0.875, 0.2033], ["As", 0.8858, 0.625, 0.2033], ["Al", 0.0, 0.25, 0.1626], ["In", 0.25, 0.0, 0.1626], ["Al", 0.0, 0.75, 0.1626], ["In", 0.25, 0.5, 0.1626], ["Al", 0.5, 0.25, 0.1626], ["In", 0.75, 0.0, 0.1626], ["Al", 0.5, 0.75, 0.1626], ["In", 0.75, 0.5, 0.1626], ["As", 0.1142, 0.125, 0.122], ["As", 0.3858, 0.375, 0.122], ["As", 0.1142, 0.625, 0.122], ["As", 0.3858, 0.875, 0.122], ["As", 0.6142, 0.125, 0.122], ["As", 0.8858, 0.375, 0.122], ["As", 0.6142, 0.625, 0.122], ["As", 0.8858, 0.875, 0.122], ["Al", 0.0028, 0.9937, 0.0815], ["In", 0.2563, 0.2464, 0.0805], ["Al", 0.0018, 0.4978, 0.0803], ["In", 0.2574, 0.7443, 0.0808], ["Al", 0.5005, 0.9956, 0.0824], ["In", 0.7526, 0.2493, 0.0805], ["Al", 0.5035, 0.4953, 0.0809], ["In", 0.7562, 0.7462, 0.0796], ["As", 0.1175, 0.3701, 0.0402], ["As", 0.4018, 0.1227, 0.0398], ["As", 0.1194, 0.8684, 0.041], ["As", 0.395, 0.6174, 0.0384], ["As", 0.6152, 0.3729, 0.0381], ["As", 0.8879, 0.1162, 0.0406], ["As", 0.6038, 0.8654, 0.0415], ["As", 0.8947, 0.6215, 0.0365], ["Al", 0.0217, 0.2257, 0.0012], ["In", 0.2445, 0.013, 0.0046], ["Al", 0.0435, 0.7211, 0.9976], ["In", 0.2504, 0.4983, 0.9996], ["Al", 0.5279, 0.2297, 0.9957], ["In", 0.7163, 0.0192, 0.0064], ["Al", 0.5267, 0.7214, 0.9965], ["In", 0.7415, 0.5095, 0.9977], ["Zn", 0.1425, 0.9659, 0.72], ["Zn", 0.4666, 0.1224, 0.7868], ["Y", 0.7061, 0.778, 0.5006], ["O", 0.9104, 0.9932, 0.5452], ["O", 0.171, 0.7247, 0.6599], ["O", 0.7265, 0.9131, 0.6929], ["O", 0.06, 0.1967, 0.5149], ["Zn", 0.2873, 0.5543, 0.4702], ["O", 0.1875, 0.3145, 0.7251], ["O", 0.9927, 0.8925, 0.7951], ["Zn", 0.4084, 0.3132, 0.5342], ["O", 0.6462, 0.7178, 0.6547], ["O", 0.2735, 0.4557, 0.9405], ["Zn", 0.4964, 0.0307, 0.589], ["Zn", 0.9294, 0.8319, 0.7524], ["Zn", 0.1425, 0.1264, 0.6435], ["O", 0.9365, 0.8313, 0.88], ["Zn", 0.9037, 0.397, 0.7759], ["O", 0.7829, 0.5017, 0.5841], ["O", 0.9591, 0.064, 0.4608], ["Zn", 0.737, 0.9279, 0.6014], ["Zn", 0.8964, 0.001, 0.8847], ["Zn", 0.3441, 0.2401, 0.6042], ["O", 0.212, 0.0083, 0.6726], ["O", 0.1309, 0.6025, 0.7361], ["Zn", 0.6987, 0.4104, 0.6235], ["O", 0.1495, 0.9113, 0.5262], ["O", 0.1104, 0.2145, 0.8205], ["Zn", 0.4256, 0.2105, 0.4527], ["O", 0.2104, 0.4449, 0.4979], ["Zn", 0.453, 0.4609, 0.5951], ["O", 0.7673, 0.426, 0.9458], ["Zn", 0.176, 0.2858, 0.4841], ["O", 0.805, 0.0421, 0.756], ["Y", 0.655, 0.65, 0.5932], ["O", 0.6608, 0.9141, 0.8156], ["Zn", 0.9807, 0.3021, 0.8406], ["Zn", 0.7522, 0.5184, 0.4439], ["O", 0.8339, 0.91, 0.4219], ["O", 0.8784, 0.2479, 0.7984], ["Zn", 0.1327, 0.7744, 0.5607], ["O", 0.5295, 0.7825, 0.7285], ["O", 0.6269, 0.2801, 0.8976], ["Zn", 0.8249, 0.8799, 0.8196], ["O", 0.6016, 0.1693, 0.817], ["Y", 0.98, 0.0886, 0.7927], ["Zn", 0.2551, 0.9857, 0.5715], ["Zn", 0.7749, 0.0733, 0.5325], ["O", 0.3472, 0.5038, 0.6921], ["Zn", 0.0456, 0.7509, 0.9121], ["Zn", 0.8716, 0.5385, 0.836], ["Y", 0.5296, 0.0238, 0.5018], ["O", 0.4253, 0.4806, 0.5401], ["O", 0.4669, 0.7707, 0.9555], ["Zn", 0.8945, 0.2636, 0.6339], ["Zn", 0.8998, 0.8248, 0.5512], ["O", 0.2503, 0.4374, 0.7863], ["O", 0.3886, 0.8725, 0.4219], ["O", 0.4924, 0.2983, 0.5849], ["O", 0.8584, 0.0347, 0.8352], ["O", 0.4049, 0.9681, 0.5455], ["Y", 0.5239, 0.5996, 0.6853], ["Zn", 0.2548, 0.2257, 0.8518], ["O", 0.6657, 0.2899, 0.7448], ["O", 0.3946, 0.361, 0.4304], ["O", 0.2518, 0.867, 0.7437], ["Zn", 0.2512, 0.4879, 0.5507], ["O", 0.7664, 0.2508, 0.5276], ["Zn", 0.0192, 0.7504, 0.637], ["O", 0.3837, 0.3032, 0.8776], ["O", 0.0016, 0.4585, 0.8187], ["Y", 0.7879, 0.2233, 0.9301], ["Zn", 0.919, 0.5187, 0.6639], ["O", 0.945, 0.3632, 0.7257], ["O", 0.9195, 0.4383, 0.5159], ["O", 0.5681, 0.508, 0.6307], ["Zn", 0.4028, 0.8894, 0.7259], ["O", 0.2327, 0.275, 0.6435], ["O", 0.7544, 0.9246, 0.9603], ["Zn", 0.5315, 0.2882, 0.8502], ["Zn", 0.0856, 0.4543, 0.7186], ["Zn", 0.9116, 0.9306, 0.9547], ["Zn", 0.1651, 0.5787, 0.9265], ["O", 0.5135, 0.0695, 0.4434], ["O", 0.2106, 0.7353, 0.9064], ["Y", 0.6594, 0.9161, 0.7517], ["Zn", 0.9786, 0.0036, 0.5957], ["O", 0.6587, 0.6141, 0.5282], ["Zn", 0.936, 0.703, 0.4605], ["Zn", 0.2209, 0.2766, 0.7787], ["O", 0.5359, 0.4303, 0.8188], ["O", 0.2619, 0.7137, 0.4589], ["O", 0.2988, 0.5297, 0.608], ["O", 0.1547, 0.6984, 0.8202], ["O", 0.012, 0.5806, 0.9045], ["O", 0.6231, 0.0745, 0.5559], ["Zn", 0.518, 0.6671, 0.7671], ["O", 0.8555, 0.4037, 0.4293], ["O", 0.7767, 0.4932, 0.7899], ["O", 0.4086, 0.8071, 0.861], ["Zn", 0.0603, 0.5282, 0.5051], ["Zn", 0.1664, 0.8153, 0.4842], ["Zn", 0.6348, 0.2375, 0.566], ["O", 0.7495, 0.199, 0.4509], ["O", 0.916, 0.6764, 0.6701], ["Zn", 0.8894, 0.4802, 0.9122], ["O", 0.9143, 0.3188, 0.8889], ["Zn", 0.0177, 0.7732, 0.833], ["O", 0.743, 0.255, 0.6082], ["O", 0.2633, 0.1839, 0.4551], ["O", 0.5038, 0.2242, 0.5023], ["Y", 0.9184, 0.2608, 0.4786], ["Zn", 0.0401, 0.2736, 0.9201], ["O", 0.2581, 0.3105, 0.5617], ["Zn", 0.7861, 0.3155, 0.7076], ["Zn", 0.377, 0.4691, 0.895], ["Zn", 0.8657, 0.3617, 0.5616], ["O", 0.8493, 0.013, 0.6287], ["Zn", 0.454, 0.8141, 0.5458], ["O", 0.9702, 0.0605, 0.9269], ["Y", 0.8745, 0.0331, 0.6953], ["O", 0.3358, 0.1886, 0.8044], ["Zn", 0.1157, 0.3724, 0.6256], ["Zn", 0.5812, 0.8744, 0.6656], ["O", 0.2894, 0.5371, 0.8555], ["O", 0.0246, 0.5688, 0.4532], ["O", 0.7599, 0.6793, 0.4496], ["Zn", 0.5752, 0.1782, 0.7135], ["Zn", 0.5359, 0.5357, 0.5049], ["Zn", 0.6888, 0.0622, 0.8462], ["Zn", 0.3273, 0.683, 0.5956], ["O", 0.65, 0.1639, 0.9756], ["Zn", 0.0507, 0.2311, 0.7122], ["O", 0.5162, 0.0389, 0.7444], ["O", 0.8582, 0.7112, 0.8237], ["O", 0.3581, 0.0788, 0.6113], ["Zn", 0.5252, 0.162, 0.9202], ["O", 0.1498, 0.6231, 0.542], ["Zn", 0.307, 0.2869, 0.9309], ["Zn", 0.288, 0.5305, 0.7424], ["O", 0.948, 0.2781, 0.9635], ["Zn", 0.5614, 0.8091, 0.8442], ["O", 0.6071, 0.6751, 0.8122], ["O", 0.886, 0.7085, 0.5149], ["O", 0.7648, 0.5545, 0.8762], ["O", 0.606, 0.9916, 0.627], ["Zn", 0.779, 0.7539, 0.6883], ["O", 0.5205, 0.8196, 0.4967], ["O", 0.2582, 0.8283, 0.5953], ["O", 0.0026, 0.8678, 0.7062], ["Zn", 0.112, 0.2254, 0.5634], ["O", 0.4821, 0.7071, 0.5819], ["O", 0.4416, 0.2537, 0.9575], ["Zn", 0.2306, 0.5659, 0.6579], ["Zn", 0.6129, 0.5524, 0.8481], ["Zn", 0.6286, 0.4284, 0.7722], ["O", 0.2513, 0.9745, 0.9481], ["O", 0.8173, 0.3983, 0.6617], ["O", 0.1385, 0.6217, 0.9805], ["Zn", 0.6503, 0.9397, 0.9195], ["O", 0.4516, 0.5826, 0.4585], ["Zn", 0.2338, 0.7438, 0.7764], ["O", 0.7091, 0.9696, 0.4937], ["O", 0.7316, 0.1647, 0.6878], ["Zn", 0.2833, 0.704, 0.8583], ["Zn", 0.7351, 0.1836, 0.7811], ["Zn", 0.639, 0.437, 0.9138], ["O", 0.7397, 0.0678, 0.8969], ["Zn", 0.7032, 0.1208, 0.6377], ["O", 0.9975, 0.3178, 0.5934], ["Zn", 0.7758, 0.0371, 0.4494], ["Zn", 0.5787, 0.68, 0.9253], ["O", 0.0369, 0.0845, 0.735], ["O", 0.0823, 0.4836, 0.6624], ["O", 0.4358, 0.2065, 0.6873], ["Zn", 0.3772, 0.068, 0.6662], ["O", 0.4171, 0.9018, 0.6714], ["O", 0.528, 0.5428, 0.8972], ["Zn", 0.1321, 0.0734, 0.9352], ["Zn", 0.3848, 0.4942, 0.8127], ["Zn", 0.0793, 0.7215, 0.7062], ["Zn", 0.4302, 0.7549, 0.4571], ["O", 0.6293, 0.6319, 0.9763], ["O", 0.0566, 0.3324, 0.4485], ["O", 0.1231, 0.0791, 0.5913], ["O", 0.5829, 0.5406, 0.7353], ["O", 0.735, 0.807, 0.5681], ["Zn", 0.7518, 0.6537, 0.7832], ["Y", 0.3679, 0.8706, 0.9176], ["Zn", 0.6501, 0.284, 0.4838], ["O", 0.1342, 0.143, 0.9863], ["O", 0.0049, 0.8268, 0.5928], ["O", 0.0299, 0.8362, 0.4566], ["Zn", 0.8017, 0.7245, 0.8784], ["Zn", 0.819, 0.5608, 0.5316], ["O", 0.9913, 0.1741, 0.665], ["Zn", 0.1508, 0.5252, 0.8212], ["O", 0.1813, 0.2134, 0.9051], ["O", 0.6562, 0.7876, 0.8923], ["O", 0.9937, 0.7981, 0.9605], ["Zn", 0.264, 0.8648, 0.6491], ["O", 0.3622, 0.6351, 0.7773], ["Zn", 0.0379, 0.0279, 0.5085], ["O", 0.501, 0.0062, 0.9127], ["O", 0.6155, 0.4364, 0.4625], ["O", 0.7877, 0.7584, 0.7448], ["Zn", 0.3179, 0.3209, 0.6896]]}, "definitions": "The barrier for holes is the channel's valence edge less the insulator's, and that for electrons is the insulator's conduction edge less the channel's. By our own rule, the glass's valence edge passes over one filled level for every 20 anions, which in oxides usually puts it 0.2 to 0.7 eV under the highest, and with nitrogen can put it further. Its conduction edge passes over up to as many empty levels that are spread over fewer than ten atoms.", "run_times": ["r²SCAN and HSE06 on the channel's crystal in our DFT code (8 atoms): 322 s on 16 vCPUs (Intel Xeon).", "melt, quench and vibrations of the glass with PET-MAD, 6 runs (131 atoms): 2,338 to 2,551 s each on 4 vCPUs (AMD EPYC).", "r²SCAN relaxation of the glass in our DFT code, 6 runs (131 atoms): 335 to 768 s each on 16 vCPUs (Intel Xeon).", "levels of the glass in our DFT code, once with HSE06 and twice with dielectric-dependent PBE0, 6 runs (131 atoms): 613 to 1,417 s each on 16 vCPUs (AMD EPYC, Intel Xeon).", "melt and quench of the insulator on the channel with PET-MAD, 10 runs (295 atoms): 610 to 1,778 s each on 16 vCPUs (AMD EPYC, Intel Xeon).", "r²SCAN relaxation of the stack in our DFT code, 10 runs (295 atoms): 332 to 806 s each on 16 vCPUs (AMD EPYC, Intel Xeon)."]}